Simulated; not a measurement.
{"formula": "LaPd2ZnAl", "space_group": "I-4m2", "property": "relaxed structure and formation energy", "method": {"name": "r²SCAN", "program": "dft", "known_error": "On alloys and other crystals with few anions or none in our tests, it missed measured formation enthalpies by 0.05 eV per atom and volumes by 1.5% on average. Its competing phases and elements may have used any of our builds. Put on one zero, their energies agreed within 0.13 meV per atom in nine of ten, but about one magnetic run in fifty ended in another state."}, "notes": ["A learned potential took the relaxation's first steps, and DFT finished it. No distortion of lower symmetry was looked for, except any that an order of spins or orbitals brings, so the crystal may be unstable against one.", "The hull is built from a list of measured and predicted phases of these elements, in the same method. Most of those were relaxed by a learned potential and then loosely by DFT, which in a few left the potential's cell as it was.", "In our tests the cohesive energies of 22 transition metals missed by 0.4 eV per atom on average, and a compound carries its elements' errors in proportion.", "The states at the Fermi level are averaged over about 0.1 eV.", "Our list of phases has no other structure of this formula, so none was compared."], "structure": {"cell": {"a": 4.149, "c": 11.405}, "sites": [["La", "2a", 0, 0, 0], ["Pd", "4e", 0, 0, 0.3794], ["Zn", "2c", 0, 0.5, 0.25], ["Al", "2d", 0, 0.5, 0.75]], "relaxed_in": "r²SCAN", "before_relaxation": {"source": "a calculated one from the Alexandria database", "space_group": "I-4m2", "cell": {"a": 4.21, "c": 11.291}, "sites": [["La", "2a", 0, 0, 0], ["Pd", "4e", 0, 0, 0.3793], ["Zn", "2c", 0, 0.5, 0.25], ["Al", "2d", 0, 0.5, 0.75]]}}, "values": {"formation_energy_eV_per_atom": -0.756, "energy_above_hull_meV_per_atom": 48, "cohesive_energy_eV_per_atom": 4.2, "band_gap_eV": 0.0, "states_at_fermi_level_per_eV_per_atom": 0.51, "unenhanced_sommerfeld_coefficient_mJ_per_K2_per_mol_of_atoms": 1.2, "density_g_per_cm3": 7.51, "volume_Å3_per_atom": 19.64, "magnetic_order": "none", "dimensions_of_bonding": 3, "is_polar": false, "nearest_neighbours_Å": {"Pd–Al": 2.55, "Pd–Zn": 2.55, "La–Pd": 3.24}, "neighbours": {"La": "8 Pd at 3.24 Å, 4 Zn at 3.53 Å and 4 Al at 3.53 Å", "Pd": "2 Zn at 2.55 Å, 2 Al at 2.55 Å, 1 Pd at 2.75 Å and 4 La at 3.24 Å", "Zn": "4 Pd at 2.55 Å, 4 Al at 2.93 Å and 4 La at 3.53 Å [distorted cuboctahedron]", "Al": "4 Pd at 2.55 Å, 4 Zn at 2.93 Å and 4 La at 3.53 Å [distorted cuboctahedron]"}, "lowest_mixture_of_other_formulas": [{"formula": "La3Pd4Zn4", "space_group": "Immm", "share_of_atoms": 0.55, "formation_energy_eV_per_atom": -0.721, "structure_is_from": "the Materials Project"}, {"formula": "PdAl", "space_group": "P2_13", "share_of_atoms": 0.15, "formation_energy_eV_per_atom": -0.926, "structure_is_from": "the Materials Project"}, {"formula": "LaPd2Al3", "space_group": "P6/mmm", "share_of_atoms": 0.15, "formation_energy_eV_per_atom": -0.877, "structure_is_from": "the Materials Project"}, {"formula": "LaPd3Al2", "space_group": "Pnma", "share_of_atoms": 0.15, "formation_energy_eV_per_atom": -0.915, "structure_is_from": "OQMD"}], "energy_above_that_mixture_meV_per_atom": 48}, "notes_on_the_results": {"notes": ["The formation energy is relative to double hcp La, fcc Pd (ferromagnetic in r²SCAN, unlike the real metal; the moments lower that metal by about 10 meV per Pd atom), hcp Zn and fcc Al.", "No lower state came from starting with parallel or opposed spins."]}, "run_times": {"relaxation_and_ground_state": ["The learned potential PET-MAD, first guess at the structure, which DFT may not use (5 atoms): 10 s on 4 vCPUs (Intel Xeon).", "r²SCAN single point, 10 runs: from 7 s (5 atoms, 400 k-points, light settings) to 61 s (10 atoms, 200 k-points, spin-polarised, light settings) on 4 vCPUs (Intel Xeon), summing to 3.2 min.", "r²SCAN single point (10 atoms, 288 k-points, spin-polarised, light settings): 18 s on 16 vCPUs (Intel Xeon).", "r²SCAN relaxation (5 atoms, 400 k-points, 6 steps): 20 s on 4 vCPUs (Intel Xeon).", "r²SCAN single point with band energies (5 atoms, 512 k-points, bands at 187 k-points): 28 s on 4 vCPUs (Intel Xeon).", "Together these used 22 vCPU-minutes."]}}